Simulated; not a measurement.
{"formula": "FeB2", "space_group": "Pmmn", "property": "Bader charges", "method": {"name": "r²SCAN, with Bader's analysis of the density", "program": "our DFT code", "known_error": "In our tests on over 100 crystals, our DFT code's and VASP's mean charges of an element differed by 0.01 e in the median, and by about 0.3 e at most, in perchlorates, where our DFT code's match a calculation with all the electrons."}, "notes": ["A Bader charge is not an oxidation state: in a salt it's usually smaller, and in an alloy it also counts how the atoms share the space.", "Our own script averages the atoms' charges, and gives any maximum of the density on a bond between two like atoms of a non-metal or metalloid to those atoms.", "Electrons between the atoms, as in an electride, count as an atom's unless the density has a maximum there.", "The remaining notes are on the crystal's structure and ground state.", "r²SCAN puts the magnetic metals Cr, Fe and Co too low in energy beside many of their compounds, so one that has been made can seem unstable, most of all where that element is among its competing phases."], "caution": "The crystal's structure or ground state is in some doubt; see the notes after the results.", "values": {"mean_charges_e": {"Fe": 0.41, "B": -0.21}, "mean_basin_volumes_Å3": {"Fe": 8.9, "B": 7.0}}, "structure": {"origin_choice": 2, "cell": {"a": 2.799, "b": 4.355, "c": 3.737}, "sites": [["Fe", "2a", 0.25, 0.25, 0.1511], ["B", "4e", 0.25, 0.0439, 0.6426]], "relaxed_in": "r²SCAN", "starting_structure": "a calculated one from the Alexandria database"}, "ground_state": {"method": "r²SCAN", "program": "our DFT code", "energy_above_hull_meV_per_atom": 65, "magnetic_order": "antiferromagnetic"}, "notes_on_the_results": {"notes": ["The remaining notes are on the crystal's structure and ground state.", "Another structure of this formula, one from the Materials Project in space group Pnma, lies 25 meV per atom below the crystal.", "DFT often gives a metal weak moments that the real one lacks, so this one's may not be real."]}, "run_times": {"this_property": ["Our DFT code, r²SCAN single point with Bader charges (12 atoms, 960 k-points, spin-polarised): 17 s on 16 vCPUs (AMD EPYC)."]}}